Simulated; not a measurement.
{"formula": "TiVO3", "space_group": "P1", "property": "orbital make-up of the electronic states", "method": {"name": "r²SCAN+U (U = 1.4 eV on Ti and 1 eV on V), with Löwdin's projections of the states", "program": "our DFT code", "known_error": "In our tests on eleven compounds of Cr to Ni, VASP's U, which acts on other orbitals than our DFT code's, gave the d states 1 to 9 points more of the valence edge, in one made the lowest empty state another band's, and moved the d states' centre up by up to 0.4 eV and the anion's p down by up to 0.6 in the five where those were compared, while another choice of orbitals often changes a share by 10 to 60% of itself."}, "notes": ["Our DFT code projects the states on free atoms' orbitals, made orthogonal by Löwdin's method, and our own script averages over energy, so counts and shares are approximate.", "A shell's centre is the mean energy of the middle 80% of its filled states, over all its element's atoms, and its marks are the means around their 10% and 90% points. Its count includes its share of the bonds, so a formally empty shell has one too.", "What a shell has below the lowest energy that is counted, as in the 2s bands of N, O and F, is left out, so its count can be short.", "Energies are from the valence-band top, and states are counted down to −12 eV. A shell may have gaps between its marks, so its centre is a mean and needn't be a level. Weight in a distant band can pull a mark far out, and the centre too.", "The U lowers the filled states of the shell that it acts on and raises the empty ones, so these figures depend on its size.", "The shares of the highest filled and the lowest empty state are means over any states that are degenerate with them. Those within 0.3 eV can differ, since a flatter band nearby can outweigh that state.", "The rest of the states lies in shells that aren't named, such as most elements' outer s, or in no orbital, as between the atoms. Most metals' empty p shells aren't projected on, so their neighbours' counts and shares take in part of that weight.", "The remaining notes are on the crystal's structure and ground state.", "In our tests on oxides, the gap in r²SCAN with a U missed measured ones by 0.5 eV on average, and was about as often too wide as too narrow.", "r²SCAN+U can choose the wrong magnetic order, or give one to a crystal that really has none."], "caution": "The crystal's structure or ground state is in some doubt; see the notes after the results.", "values": {"filled_shells": {"Ti 3d": {"electrons_per_atom": 2.0, "centre_eV": -5.55, "lower_mark_eV": -7.3, "upper_mark_eV": -0.8}, "V 3d": {"electrons_per_atom": 3.4, "centre_eV": -1.7, "lower_mark_eV": -6.3, "upper_mark_eV": -0.2}, "O 2p": {"electrons_per_atom": 5.0, "centre_eV": -5.41, "lower_mark_eV": -7.2, "upper_mark_eV": -3.8}}, "shares_within_0.3_eV_of_the_valence_band_top_percent": {"V 3d": 77, "O 2p": 12, "Ti 3d": 9, "the rest": 1}, "shares_within_0.3_eV_of_the_conduction_band_bottom_percent": {"Ti 3d": 77, "V 3d": 12, "O 2p": 8, "the rest": 2}, "shares_of_the_highest_filled_state_percent": {"V 3d": 82, "O 2p": 12, "Ti 3d": 4, "the rest": 1}, "shares_of_the_lowest_empty_state_percent": {"Ti 3d": 76, "V 3d": 14, "O 2p": 8, "the rest": 2}}, "structure": {"cell": {"a": 5.063, "b": 5.511, "c": 7.532, "alpha": 83.23, "beta": 90.14, "gamma": 90.21}, "sites": [["Ti", "1a", 0, 0, 0], ["Ti", "1a", -0.0011, 0.4157, 0.706], ["Ti", "1a", 0.4902, 0.5313, 0.4903], ["Ti", "1a", 0.982, 0.3983, 0.2033], ["V", "1a", 0.4932, 0.907, 0.1939], ["V", "1a", 0.4991, 0.911, 0.6928], ["V", "1a", 0.4959, 0.5231, -0.002], ["V", "1a", 0.9957, 0.0235, 0.5023], ["O", "1a", 0.1357, 0.3682, 0.941], ["O", "1a", 0.1428, 0.0708, 0.2424], ["O", "1a", 0.1863, 0.7009, 0.5995], ["O", "1a", 0.305, 0.2378, 0.5961], ["O", "1a", 0.3255, 0.8765, 0.9416], ["O", "1a", 0.3272, 0.5518, 0.2559], ["O", "1a", 0.65, 0.8569, 0.4433], ["O", "1a", 0.6662, 0.5571, 0.7426], ["O", "1a", 0.7009, 0.2146, 0.0995], ["O", "1a", 0.8179, 0.71, 0.0977], ["O", "1a", 0.8299, 0.3737, 0.4414], ["O", "1a", 0.8573, 0.0681, 0.7612]], "relaxed_in": "r²SCAN+U (U = 1.4 eV on Ti and 1 eV on V)", "starting_structure": "a calculated one from the Materials Project"}, "ground_state": {"method": "r²SCAN+U", "program": "our DFT code", "energy_above_hull_meV_per_atom": 29, "magnetic_order": "ferrimagnetic"}, "notes_on_the_results": {"notes": ["The remaining notes are on the crystal's structure and ground state.", "The crystal lies 29 meV per atom above another structure of this formula, one from the Materials Project in space group R-3.", "Its opposed V moments are equal, as in an antiferromagnet, and it counts as ferrimagnetic only because no symmetry relates their sites.", "The electrons with a U may settle in several states, and this is the lowest that a search found in this cell."]}, "run_times": {"this_property": ["Our DFT code, r²SCAN+U single point with density of states (20 atoms, 144 k-points, 880-point k-mesh for the density of states, spin-polarised): 5.4 min on 16 vCPUs (AMD EPYC)."]}}